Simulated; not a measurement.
{"formula": "Zr3Fe2", "space_group": "P4/mmm", "property": "magnetic ordering temperature, exchange couplings and magnons", "method": {"name": "r²SCAN linear response, with a classical Monte Carlo", "program": "The DFT code and UppASD 6.0.2"}, "notes": ["The spins are turned slightly, with all the electrons free to relax, and the energy is mapped on E = −Σ J e·e over pairs of unit vectors, so a positive J favours parallel spins.", "The Curie–Weiss temperature is much rougher than an ordering temperature, and can have the wrong sign where couplings compete.", "A coupling's neighbours are the number of such pairs that an atom of its first site has, on average.", "An element's sites are numbered as they come in the structure.", "The remaining notes are on the crystal's structure and ground state.", "r²SCAN puts the magnetic metals Cr, Fe and Co too low in energy beside many of their compounds, so one that has been made can seem unstable, most of all where that element is among its competing phases.", "r²SCAN can give a metal moments that are too large, or that the real one lacks, and can choose the wrong order."], "caution": "Some of these results are doubtful; see the notes after them.", "structure": {"cell": {"a": 3.229, "c": 16.908}, "sites": [["Zr", "1a", 0, 0, 0], ["Zr", "1d", 0.5, 0.5, 0.5], ["Zr", "2g", 0, 0, 0.1853], ["Zr", "2g", 0, 0, 0.3701], ["Fe", "2h", 0.5, 0.5, 0.093], ["Fe", "2h", 0.5, 0.5, 0.28]], "relaxed_in": "r²SCAN", "starting_structure": "a guess, made by putting other elements into a known structure and scaling its cell"}, "values": {"neel_temperature_K": 549, "mean_field_temperature_K": 716, "curie_weiss_temperature_K": 498, "model_keeps_the_order": true, "magnon_bandwidth_meV": 413, "fastest_magnon_speed_km_per_s": 40, "mean_spins_by_hirshfeld_partitioning_μB": {"Fe1": 1.45, "Fe2": 1.52}, "chief_couplings": [{"pair": "Fe1–Fe1", "distance_Å": 3.15, "neighbours": 1, "spins": "opposed", "J_meV": 15.0}, {"pair": "Fe1–Fe1", "distance_Å": 3.23, "neighbours": 4, "spins": "parallel", "J_meV": 28.2}, {"pair": "Fe1–Fe1", "distance_Å": 6.46, "neighbours": 4, "spins": "parallel", "J_meV": 9.9}, {"pair": "Fe1–Fe2", "distance_Å": 3.16, "neighbours": 1, "spins": "opposed", "J_meV": 18.3}, {"pair": "Fe1–Fe2", "distance_Å": 5.55, "neighbours": 4, "spins": "opposed", "J_meV": -6.2}, {"pair": "Fe2–Fe2", "distance_Å": 3.23, "neighbours": 4, "spins": "parallel", "J_meV": 33.5}, {"pair": "Fe2–Fe2", "distance_Å": 7.44, "neighbours": 1, "spins": "parallel", "J_meV": 5.3}]}, "ground_state": {"method": "r²SCAN", "program": "dft", "energy_above_hull_meV_per_atom": 112, "magnetic_order": "antiferromagnetic"}, "notes_on_the_results": {"notes": ["With all its spins parallel, the crystal lies 14 meV per spin above this order in r²SCAN, which is far less than in the model. So its spins don't follow the model, and none of these values can be relied on.", "In this calculation it is a metal. The moment on Zr4 (0.39 μB) counts as induced, and not as a spin. Induced moments are by Hirshfeld's partitioning. The spins of Fe1 and Fe2 are given the atoms' own moments, by Hirshfeld's partitioning, since the DFT code's figure for the moment that turns with each is much smaller, or of the other sign. The magnons depend on that choice, and are rough.", "All of one atom's couplings add up to: Fe1 +188, Fe2 +182 meV. In such a sum each counts as positive where it favours this order. The model fades them out between 12 and 24 Å, and each sum is of the faded ones, though the chief couplings are given whole. In the model, parallel spins lie 28 meV per spin above this order, with the structure held.", "In the model this order is stable against every small turn, so no spiral, canting or other order lies lower.", "The magnons are from linear spin-wave theory without anisotropy. The long waves' speed in the slowest direction couldn't be settled. The higher magnons would be broadened by the electrons' spin flips.", "The response is on a k-mesh of 242 points, with a smearing of 0.1 eV.", "A metal's distant couplings converge slowly. In our test on 142 metals of up to 16 atoms, by the force theorem, a k-mesh 1.5 times as fine, with the couplings faded out by 36 Å, changed the mean-field temperature by a median 1%. It changed those stiffnesses and magnon speeds that we would give as values by a median 3%, and one in ten by over 14%, and it reversed the order's stability against small turns in 9 of the metals."]}, "run_times": {"this_property": ["r²SCAN single point (20 atoms, 81 k-points, spin-polarised, light settings): 33 s on 4 vCPUs (Intel Xeon).", "r²SCAN single point with exchange couplings (20 atoms, 242 k-points, spin-polarised): 54 min on 16 vCPUs (Intel Xeon).", "UppASD, classical Heisenberg Monte Carlo temperature scan with the model's ground state and spin waves (8 spins and 5,314 couplings per cell, supercells of some thousands of spins): 16 min on 4 vCPUs (Intel Xeon).", "Together these used 15 vCPU-hours."]}}